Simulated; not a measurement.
{"case": "Ti in place of W at the interface of WSi₂(110) on Si(001)", "method": "The results below are calculated by density functional theory, and not measured. Each follows the name of its functional. The learned potential PET-MAD relaxed 211 starting structures. From its lowest, r²SCAN in our DFT code (PAW, 500 eV, Gaussian smearing of 0.1 eV) relaxed 13 to 0.02 eV/Å on a shifted 3×2 k-mesh, and gave the listed sites' values on 6×4. The slab has a dipole correction. Its two ends are held, at the distance that PET-MAD's relaxation or else the clean cell gave, unless r²SCAN's stress across it was over 0.3 GPa and so reset that. HSE06, also in our DFT code, ran on the whole cell at r²SCAN's structures. Its value is its difference from r²SCAN on 3×2, added to r²SCAN's. Taking that on 2×1 instead moves the energies and shifts that are given by up to 0.03 eV. For 2 of HSE06's sites our DFT code warned that a state with a gap or unpaired electrons might lie lower, which wasn't pursued. Band edges are the bulk crystal's in the same functional, placed in the cell by the potential at its atoms. For the lower density, only each region's lowest site, and any undistorted rival of a distorted one, were relaxed again by r²SCAN in a wider cell, with spin where they had it and values on 2×3. The meshes leave a change of under about 0.03 eV between the densities unresolved. A site has spin only where a moment is given. Nothing has spin–orbit coupling.", "check_against_measurements": "This method failed its check against measurements: r²SCAN missed 14 segregation and partition energies at silicides and germanides by 0.46 eV (root mean square), against 0.28 eV for guessing zero, though nearly all of those rest on one study each and about half weren't at equilibrium. Its shifts at the lowest site missed 22 measured changes in the effective barrier, mostly at unknown densities of dopant, by 0.26 eV, against 0.29 eV for guessing no change, and had the right sign for only 11 of the 15 that were 0.1 eV or more. No measurement tested the segregation energy from the semiconductor's interior, which site is lowest, the barriers themselves, or any value in HSE06 or at the lower density.", "numerical_checks": "In 24 cases at contacts, r²SCAN single points in VASP came within 0.08 eV of our DFT code's for one segregation energy each and any shift, and a finer k-mesh moved those by up to 0.04 eV. A longer search found no lower site for that energy but for a form of Se in Si that only a dense sheet can take. A slab thinner by a fifth moved four dopants' energies at one contact by up to 0.07 eV from the semiconductor's interior and 0.13 eV from the metal's.", "limits": "This is one ordered interface at 0 K, with one dopant atom in each cell. It has no steps, dislocations, vacancies, clusters or second phases, which can dominate a real sample, and nothing tests whether so much of the dopant would dissolve.", "interface": "Calculated figures here are r²SCAN's, unless another method is named. WSi₂ (C11b, space group I4/mmm, with a = 3.21 and c = 7.80 Å before straining) is laid with its (110) face on Si(001), and its [1 −1 1] direction along the semiconductor's [1 1 0]. The semiconductor has r²SCAN's own lattice, and the contact is strained to fit it, by +2.3% along that direction and −1.9% across it, with a shear strain of 0.3%. This orientation was picked because it fits a small cell, and needn't be the one in which a real film grows. The Si ends in a plane of 6 Si, with 2 bonds between those atoms. The next plane has 1 Si, and the one over it 10 Si and 5 W. At the interface, 1 Si lies off the contact's own sites, and is counted with it. The bonds from the semiconductor to the contact, up to 1.2 times the sum of the covalent radii, are 6 Si–W of 2.44 to 2.66 Å and 4 Si–Si of 2.41 to 2.55 Å. The slab has 29 Å of the semiconductor under 16 Å of the contact. The contact's far face is held on the strained crystal's sites, and is bare. Hydrogen closes every bond of the semiconductor's far face. The learned potential PET-MAD searched over where each crystal ends and how the two lie, with single atoms of W and Si added or removed, and r²SCAN relaxed 10 of its lowest structures. The lowest of those was taken. Short anneals with that potential then found no lower arrangement of the same atoms. The search may have missed a lower structure, and kept only abrupt ones, so any mixing or further reaction of the two crystals is left out. The structure wasn't compared with a measured one.", "definitions": "The segregation energy is that of the cell with Ti on the lowest site found at the interface, less that with it on the lowest found in one side's interior, both in place of W. It is negative where the dopant prefers the interface, which reaches from about 3.6 Å under the boundary to 3.3 Å over it. The boundary is the height at which Si, below, meets WSi₂. The energies in sites count from that lowest site at the interface. Every cell is neutral and has one dopant, so in an interior too the dopants form a sheet. Its carriers can pass to the other side, 1 to 2 nm away, so that reference isn't a bulk crystal's at a set Fermi level. The shift is the doped cell's barrier for electrons less the clean cell's, from the electrostatic potential at the deep atoms of each side, so that it includes any band bending in the first 1 to 2 nm. The barrier for holes changes by as much the other way. A barrier lies between the Fermi level and a band edge of bulk Si, and is negative where the Fermi level is in that band. Ti was also tried in place of Si or as an interstitial, with DFT only where the potential put that near the lowest. Sites that replace different atoms are compared at the chemical potentials that the crystals Si and WSi₂ set.", "warnings": ["Some of these results are doubtful; see the notes after them."], "dopant_density_in_1e14_per_cm2": 1.12, "segregation_energy_eV": {"from the interior of WSi₂": {"r2SCAN": -0.12, "HSE06": -0.25}}, "electron_barrier_shift_eV": {"r2SCAN": -0.01, "HSE06": -0.04}, "lowest_site_at_the_interface": {"relaxed_in": "r2SCAN", "place": "the second atomic layer of WSi₂", "sort": "in place of W", "height_over_the_boundary_A": 2.0, "neighbours": "10 Si at 2.53 to 2.72 Å and 2 W at 3.24 to 3.28 Å", "replaces_atom": 181}, "barriers_eV": {"r2SCAN": {"clean": {"for electrons": 0.59, "for holes": 0.19}, "doped": {"for electrons": 0.58, "for holes": 0.2}}, "HSE06": {"clean": {"for electrons": 0.83, "for holes": 0.32}, "doped": {"for electrons": 0.79, "for holes": 0.36}}}, "at_a_lower_density_in_r2SCAN": {"dopant_density_in_1e14_per_cm2": 0.56, "segregation_energy_eV": {"from the interior of WSi₂": -0.11}, "electron_barrier_shift_eV": -0.02, "neighbours_at_the_interface": "10 Si at 2.52 to 2.71 Å and 2 W at 3.25 to 3.28 Å"}, "over_all_sorts_of_site_in_r2SCAN": {"lowest_sort": {"at the interface": "as an interstitial", "inside Si": "as an interstitial", "inside WSi₂": "in place of W"}, "segregation_energy_eV": {"from the interior of Si": -3.05, "from the interior of WSi₂": -0.61}, "electron_barrier_shift_eV": -0.23}, "sites": [{"relaxed_in": "r2SCAN", "place": "the interior of Si", "sort": "as an interstitial", "height_over_the_boundary_A": -13.8, "neighbours": "10 Si at 2.46 to 2.78 Å", "moment_muB": {"r2SCAN": 2.5}, "counts_as_the_interface": false, "energy_eV": {"r2SCAN": 2.57}, "raises_the_upper_ends_levels_against_the_lowers_by_eV": {"r2SCAN": 0.6}}, {"relaxed_in": "r2SCAN", "place": "the interface", "sort": "as an interstitial", "height_over_the_boundary_A": 0.0, "neighbours": "10 Si at 2.49 to 3.04 Å and 2 W at 3.06 to 3.12 Å", "counts_as_the_interface": true, "energy_eV": {"r2SCAN": -0.48, "HSE06": -0.43}, "electron_barrier_shift_eV": {"r2SCAN": -0.23, "HSE06": -0.27}}, {"relaxed_in": "r2SCAN", "place": "the second atomic layer of WSi₂", "sort": "in place of Si", "height_over_the_boundary_A": 1.3, "neighbours": "7 Si at 2.65 to 3.21 Å and 4 W at 2.72 to 3.33 Å", "replaces_atom": 147, "moved_off_that_site_A": 0.8, "counts_as_the_interface": true, "energy_eV": {"r2SCAN": -0.43}, "electron_barrier_shift_eV": {"r2SCAN": -0.08}}, {"relaxed_in": "r2SCAN", "place": "the second atomic layer of WSi₂", "sort": "in place of W", "height_over_the_boundary_A": 2.0, "neighbours": "9 Si at 2.58 to 2.70 Å and 2 W at 3.27 to 3.32 Å", "replaces_atom": 172, "counts_as_the_interface": true, "energy_eV": {"r2SCAN": 0.15}, "electron_barrier_shift_eV": {"r2SCAN": 0.01}}, {"relaxed_in": "r2SCAN", "place": "the second atomic layer of WSi₂", "sort": "in place of W", "height_over_the_boundary_A": 2.0, "neighbours": "10 Si at 2.53 to 2.72 Å and 2 W at 3.24 to 3.28 Å", "replaces_atom": 181, "counts_as_the_interface": true, "energy_eV": {"r2SCAN": 0.0, "HSE06": 0.0}, "electron_barrier_shift_eV": {"r2SCAN": -0.01, "HSE06": -0.04}}, {"relaxed_in": "r2SCAN", "place": "the second atomic layer of WSi₂", "sort": "in place of W", "height_over_the_boundary_A": 2.0, "neighbours": "10 Si at 2.48 to 3.09 Å and 2 W at 3.24 to 3.29 Å", "replaces_atom": 154, "counts_as_the_interface": true, "energy_eV": {"r2SCAN": 0.11, "HSE06": 0.17}, "electron_barrier_shift_eV": {"r2SCAN": 0.04, "HSE06": 0.03}}, {"relaxed_in": "r2SCAN", "place": "the second atomic layer of WSi₂", "sort": "in place of W", "height_over_the_boundary_A": 2.2, "neighbours": "10 Si at 2.45 to 2.69 Å and 2 W at 3.12 to 3.16 Å", "replaces_atom": 145, "counts_as_the_interface": true, "energy_eV": {"r2SCAN": 0.35}, "electron_barrier_shift_eV": {"r2SCAN": 0.0}}, {"relaxed_in": "r2SCAN", "place": "the interior of WSi₂", "sort": "in place of W", "height_over_the_boundary_A": 8.9, "neighbours": "10 Si at 2.56 to 2.63 Å and 4 W at 3.18 to 3.19 Å", "replaces_atom": 204, "counts_as_the_interface": false, "energy_eV": {"r2SCAN": 0.12, "HSE06": 0.25}}], "change_in_an_electrons_potential_energy": {"about": "In r²SCAN, with the dopant on that lowest site: the median over the other atoms in slices of 4 Å, against the deep atoms of Si.", "height_over_the_boundary_A": [-29, -26, -22, -18, -14, -10, -6, -2, 2, 6, 10, 15], "eV": [0.0, 0.0, 0.0, 0.0, 0.0, 0.0, 0.0, 0.01, 0.05, 0.03, 0.01, 0.01]}, "structures": {"about": "Cartesian positions in Å, both relaxed in r²SCAN. The doped one has the lowest site at the interface, and began from PET-MAD's relaxed structure. Atoms count from 1.", "cell": [[-7.6993, 0.0, 0.0], [-3.8496, -11.5489, 0.0], [0.0, 0.0, 58.7165]], "boundary_z": 36.51, "held_atoms": [1, 2, 9, 10, 17, 18, 25, 26, 33, 34, 41, 42, 49, 50, 51, 52, 53, 54, 55, 56, 57, 58, 59, 60, 196, 198, 199, 200, 201, 202, 208, 210, 211, 212, 213, 214, 220, 222, 223, 224, 225, 226, 232, 234, 235, 236, 237, 238, 244, 246, 247, 248, 249, 250], "clean": ["Si -3.859 -9.932 7.873", "Si -5.785 -1.885 9.159", "Si -9.632 -11.513 10.518", "Si -3.857 -3.852 11.878", "Si -3.856 -1.927 13.238", "Si -1.930 -5.773 14.601", "Si -1.929 -3.848 15.961", "Si -7.703 -7.699 17.323", "Si -3.859 -6.082 7.873", "Si -9.634 -9.584 9.159", "Si -9.632 -7.663 10.518", "Si -3.857 -0.002 11.878", "Si -7.705 -9.626 13.239", "Si -1.930 -1.924 14.600", "Si -1.929 0.001 15.960", "Si -7.703 -3.848 17.323", "Si -7.709 -9.932 7.874", "Si -1.935 -1.885 9.159", "Si -5.782 -11.513 10.518", "Si -7.707 -3.852 11.878", "Si -7.705 -1.927 13.238", "Si -5.780 -5.773 14.601", "Si -5.778 -3.848 15.961", "Si -3.853 -7.699 17.323", "Si -7.709 -6.082 7.873", "Si -5.784 -9.584 9.159", "Si -5.782 -7.664 10.518", "Si -0.007 -0.002 11.878", "Si -3.856 -9.626 13.239", "Si -5.780 -1.924 14.599", "Si -5.779 0.001 15.960", "Si -3.853 -3.848 17.323", "Si -7.709 -2.233 7.873", "Si -5.784 -5.735 9.158", "Si -5.783 -3.814 10.518", "Si -3.857 -7.701 11.878", "Si -3.856 -5.776 13.239", "Si -9.630 -9.623 14.600", "Si -9.628 -7.698 15.961", "Si -3.853 0.001 17.321", "Si -3.860 -2.232 7.873", "Si -1.935 -5.735 9.158", "Si -1.933 -3.814 10.518", "Si -7.707 -7.701 11.878", "Si -7.705 -5.776 13.239", "Si -5.780 -9.623 14.600", "Si -5.778 -7.698 15.961", "Si -0.004 0.000 17.322", "H -3.859 -11.405 7.671", "H -3.859 -9.365 6.501", "H -3.859 -5.514 6.500", "H -3.860 -7.555 7.669", "H -7.709 -9.366 6.501", "H -7.709 -11.405 7.672", "H -7.709 -7.556 7.669", "H -7.709 -5.515 6.500", "H -7.709 -3.706 7.670", "H -7.709 -1.666 6.500", "H -3.860 -1.665 6.500", "H -3.859 -3.705 7.670", "Si -7.701 -5.773 18.683", "Si -5.776 -9.625 20.045", "Si -5.774 -7.700 21.403", "Si -3.850 -11.547 22.775", "Si -3.846 -9.618 24.134", "Si -5.771 -1.928 25.496", "Si -9.614 -11.547 26.852", "Si -3.850 -3.865 28.211", "Si -7.701 -1.923 18.684", "Si -5.776 -5.773 20.045", "Si -5.775 -3.847 21.405", "Si -3.849 -7.701 22.763", "Si -3.850 -5.778 24.123", "Si -9.616 -9.620 25.493", "Si -9.612 -7.689 26.847", "Si -7.691 -11.539 28.219", "Si -3.852 -5.773 18.683", "Si -9.626 -9.625 20.045", "Si -9.624 -7.700 21.402", "Si -3.848 0.000 22.772", "Si -7.694 -9.620 24.129", "Si -1.924 -1.926 25.498", "Si -5.771 -11.540 26.851", "Si -7.697 -3.874 28.206", "Si -3.852 -1.922 18.684", "Si -1.926 -5.773 20.045", "Si -1.926 -3.848 21.406", "Si -7.699 -7.699 22.763", "Si -7.699 -5.773 24.119", "Si -5.772 -9.613 25.496", "Si -5.778 -7.687 26.862", "Si -3.843 -11.544 28.205", "Si -7.701 -9.625 18.683", "Si -1.927 -1.923 20.046", "Si -1.924 0.001 21.410", "Si -7.699 -3.845 22.766", "Si -7.698 -1.924 24.135", "Si -5.777 -5.778 25.481", "Si -5.772 -3.863 26.847", "Si -3.836 -7.678 28.200", "Si -3.852 -9.625 18.683", "Si -5.776 -1.921 20.046", "Si -9.624 -11.547 21.411", "Si -3.850 -3.849 22.768", "Si -3.847 -1.927 24.133", "Si -1.922 -5.775 25.478", "Si -1.925 -3.862 26.849", "Si -7.703 -7.688 28.235", "Si -3.843 -1.934 29.552", "Si -1.915 -5.759 30.998", "Si -1.865 -3.809 32.357", "Si -7.686 -7.743 33.698", "Si -7.615 -5.819 35.029", "Si -5.830 -9.978 36.377", "Si -7.712 -9.616 29.594", "Si -1.910 -1.951 30.899", "Si -1.946 -0.008 32.196", "Si -7.570 -3.871 33.666", "Si -7.629 -1.985 35.102", "Si -7.695 -1.941 29.536", "Si -5.743 -5.791 30.966", "Si -5.698 -3.829 32.271", "Si -3.848 -7.702 33.745", "Si -3.809 -5.706 35.059", "Si -9.666 -10.299 36.232", "Si -3.846 -9.600 29.543", "Si -5.777 -1.930 30.890", "Si -5.871 -0.021 32.250", "Si -3.818 -3.772 33.709", "Si -3.863 -1.732 34.974", "Si -9.541 -5.638 36.378", "Si -3.825 -5.777 29.597", "Si -9.660 -9.606 30.946", "Si -9.631 -7.699 32.352", "Si -7.743 -11.502 33.479", "Si -7.717 -9.713 34.992", "Si -2.394 -0.835 36.584", "Si -7.690 -5.770 29.617", "Si -5.753 -9.601 30.909", "Si -5.754 -7.723 32.338", "Si -0.096 -0.054 33.645", "Si -3.905 -9.700 35.030", "Si -5.749 -1.143 36.285", "Si -4.733 -11.378 38.535", "W -2.192 -2.159 38.755", "Si -6.703 -10.239 40.854", "Si -3.483 -9.100 38.624", "W -4.146 -0.997 40.884", "Si -8.623 -9.089 43.136", "Si -5.411 -7.937 40.877", "W -9.902 -11.409 43.165", "Si -7.344 -6.800 43.137", "Si -4.757 -2.187 38.504", "W -6.052 -4.476 38.666", "Si -6.702 -0.994 40.865", "Si -7.362 -11.358 38.553", "W -7.973 -3.323 40.913", "Si -4.770 -11.390 43.148", "Si -9.256 -10.248 40.815", "W -2.205 -2.167 43.164", "Si -3.492 -9.110 43.139", "Si -4.733 -6.825 38.533", "W -6.044 -9.110 38.731", "Si -6.699 -5.640 40.864", "Si -3.510 -4.477 38.669", "W -7.990 -7.931 40.917", "Si -8.619 -4.470 43.154", "Si -5.409 -3.320 40.867", "W -9.910 -6.786 43.174", "Si -7.334 -2.177 43.144", "Si -8.592 -4.513 38.668", "W -9.892 -6.735 38.684", "Si -2.860 -3.321 40.901", "Si -7.336 -2.198 38.634", "W -4.142 -5.634 40.918", "Si -4.769 -2.151 43.139", "Si -1.560 -0.989 40.881", "W -6.057 -4.475 43.172", "Si -7.344 -11.418 43.130", "Si -8.620 -9.021 38.434", "W -9.916 -11.390 38.593", "Si -2.854 -7.940 40.876", "Si -7.331 -6.887 38.595", "W -4.119 -10.256 40.919", "Si -4.773 -6.778 43.153", "Si -9.274 -5.647 40.875", "W -6.057 -9.100 43.171", "Si -3.493 -4.490 43.149", "Si -1.346 -3.157 36.653", "Si -5.716 -5.312 36.401", "Si -2.846 -7.933 45.414", "W -4.130 -10.253 45.430", "Si -4.769 -6.777 47.685", "Si -9.265 -5.645 45.417", "W -6.054 -9.098 47.687", "Si -6.692 -5.619 49.948", "Si -3.489 -4.489 47.685", "W -7.977 -7.943 49.948", "Si -8.617 -4.464 52.216", "Si -5.412 -3.338 49.948", "W -9.902 -6.788 52.216", "Si -7.337 -2.183 52.217", "Si -6.697 -10.242 45.411", "W -4.129 -1.014 45.426", "Si -8.618 -9.087 47.683", "Si -5.417 -7.956 45.415", "W -9.903 -11.408 47.685", "Si -2.842 -7.928 49.948", "Si -7.339 -6.800 47.684", "W -4.127 -10.253 49.948", "Si -4.767 -6.774 52.216", "Si -9.262 -5.647 49.948", "W -6.052 -9.098 52.216", "Si -3.488 -4.493 52.217", "Si -2.845 -3.311 45.418", "W -4.131 -5.633 45.433", "Si -4.768 -2.155 47.685", "Si -1.564 -1.023 45.417", "W -6.053 -4.477 47.687", "Si -6.692 -0.999 49.948", "Si -7.339 -11.420 47.685", "W -7.977 -3.323 49.948", "Si -4.767 -11.393 52.216", "Si -9.262 -10.267 49.948", "W -2.203 -2.168 52.216", "Si -3.488 -9.112 52.217", "Si -6.694 -1.000 45.411", "W -7.981 -3.321 45.428", "Si -4.769 -11.395 47.685", "Si -9.264 -10.264 45.411", "W -2.204 -2.167 47.687", "Si -6.692 -10.238 49.948", "Si -3.489 -9.110 47.686", "W -4.127 -1.014 49.948", "Si -8.617 -9.083 52.216", "Si -5.412 -7.957 49.948", "W -9.902 -11.408 52.216", "Si -7.337 -6.802 52.217", "Si -6.695 -5.622 45.413", "W -7.981 -7.943 45.430", "Si -8.618 -4.466 47.685", "Si -5.414 -3.333 45.413", "W -9.903 -6.788 47.688", "Si -2.842 -3.309 49.948", "Si -7.338 -2.179 47.685", "W -4.127 -5.633 49.948", "Si -4.767 -2.154 52.216", "Si -1.563 -1.028 49.948", "W -6.052 -4.478 52.216", "Si -7.337 -11.422 52.217"], "doped": ["Si -3.859 -9.932 7.851", "Si -5.785 -1.885 9.136", "Si -9.629 -11.514 10.495", "Si -3.853 -3.853 11.854", "Si -3.849 -1.929 13.214", "Si -1.922 -5.776 14.576", "Si -1.918 -3.851 15.936", "Si -7.691 -7.703 17.297", "Si -3.859 -6.082 7.850", "Si -9.634 -9.584 9.136", "Si -9.629 -7.664 10.495", "Si -3.853 -0.003 11.854", "Si -7.698 -9.628 13.214", "Si -1.922 -1.927 14.575", "Si -1.918 -0.002 15.935", "Si -7.691 -3.852 17.297", "Si -7.709 -9.932 7.851", "Si -1.935 -1.885 9.136", "Si -5.779 -11.514 10.495", "Si -7.703 -3.853 11.854", "Si -7.698 -1.929 13.214", "Si -5.772 -5.776 14.576", "Si -5.768 -3.851 15.936", "Si -3.841 -7.702 17.297", "Si -7.709 -6.082 7.850", "Si -5.784 -9.584 9.136", "Si -5.779 -7.664 10.495", "Si -0.003 -0.003 11.854", "Si -3.849 -9.628 13.214", "Si -5.772 -1.927 14.575", "Si -5.768 -0.002 15.935", "Si -3.842 -3.852 17.297", "Si -7.709 -2.233 7.850", "Si -5.784 -5.735 9.136", "Si -5.779 -3.815 10.495", "Si -3.853 -7.702 11.855", "Si -3.849 -5.778 13.215", "Si -9.622 -9.626 14.575", "Si -9.617 -7.701 15.936", "Si -3.842 -0.003 17.295", "Si -3.860 -2.232 7.850", "Si -1.935 -5.735 9.136", "Si -1.930 -3.815 10.495", "Si -7.703 -7.702 11.855", "Si -7.698 -5.778 13.215", "Si -5.772 -9.626 14.575", "Si -5.768 -7.701 15.936", "Si 0.008 -0.004 17.296", "H -3.859 -11.405 7.648", "H -3.859 -9.365 6.478", "H -3.859 -5.514 6.477", "H -3.860 -7.555 7.646", "H -7.709 -9.365 6.478", "H -7.709 -11.405 7.649", "H -7.709 -7.555 7.646", "H -7.709 -5.515 6.477", "H -7.709 -3.706 7.648", "H -7.709 -1.666 6.478", "H -3.860 -1.665 6.478", "H -3.859 -3.705 7.647", "Si -7.687 -5.777 18.657", "Si -5.761 -9.630 20.017", "Si -5.756 -7.705 21.375", "Si -3.831 -11.553 22.746", "Si -3.825 -9.626 24.106", "Si -5.748 -1.934 25.468", "Si -9.590 -11.554 26.823", "Si -3.821 -3.871 28.180", "Si -7.687 -1.927 18.658", "Si -5.760 -5.778 20.018", "Si -5.756 -3.852 21.378", "Si -3.830 -7.708 22.735", "Si -3.827 -5.786 24.094", "Si -9.594 -9.627 25.464", "Si -9.585 -7.697 26.819", "Si -7.667 -11.547 28.193", "Si -3.837 -5.777 18.657", "Si -9.610 -9.630 20.017", "Si -9.606 -7.705 21.375", "Si -3.829 -0.006 22.744", "Si -7.673 -9.626 24.101", "Si -1.902 -1.931 25.469", "Si -5.748 -11.548 26.823", "Si -7.670 -3.885 28.172", "Si -3.837 -1.926 18.657", "Si -1.911 -5.778 20.018", "Si -1.908 -3.853 21.378", "Si -7.680 -7.705 22.735", "Si -7.676 -5.779 24.090", "Si -5.750 -9.622 25.466", "Si -5.753 -7.695 26.830", "Si -3.818 -11.551 28.175", "Si -7.687 -9.629 18.656", "Si -1.911 -1.927 20.019", "Si -1.906 -0.004 21.382", "Si -7.680 -3.850 22.738", "Si -7.676 -1.929 24.107", "Si -5.753 -5.786 25.451", "Si -5.745 -3.871 26.816", "Si -3.811 -7.684 28.168", "Si -3.837 -9.629 18.657", "Si -5.761 -1.927 20.019", "Si -9.606 -11.553 21.383", "Si -3.831 -3.855 22.740", "Si -3.826 -1.933 24.104", "Si -1.898 -5.783 25.449", "Si -1.899 -3.869 26.817", "Si -7.674 -7.700 28.206", "Si -3.814 -1.942 29.526", "Si -1.889 -5.773 30.962", "Si -1.843 -3.826 32.317", "Si -7.648 -7.740 33.657", "Si -7.599 -5.830 35.012", "Si -5.808 -10.004 36.359", "Si -7.679 -9.625 29.571", "Si -1.874 -1.964 30.865", "Si -1.878 -0.025 32.165", "Si -7.563 -3.885 33.642", "Si -7.585 -2.004 35.092", "Si -7.665 -1.954 29.500", "Si -5.716 -5.795 30.932", "Si -5.683 -3.840 32.249", "Si -3.820 -7.706 33.726", "Si -3.793 -5.706 35.048", "Si -9.577 -10.245 36.210", "Si -3.815 -9.606 29.511", "Si -5.752 -1.944 30.860", "Si -5.827 -0.029 32.211", "Si -3.791 -3.793 33.668", "Si -3.829 -1.746 34.903", "Si -9.524 -5.664 36.368", "Si -3.799 -5.782 29.563", "Si -9.631 -9.611 30.916", "Si -9.604 -7.705 32.326", "Si -7.687 -11.515 33.419", "Si -7.666 -9.725 34.912", "Si -2.369 -0.882 36.551", "Si -7.662 -5.781 29.584", "Si -5.714 -9.610 30.885", "Si -5.716 -7.722 32.304", "Si -0.034 -0.065 33.635", "Si -3.865 -9.705 35.020", "Si -5.661 -1.188 36.270", "Si -4.739 -11.379 38.582", "W -2.187 -2.183 38.752", "Si -6.711 -10.225 40.856", "Si -3.503 -9.056 38.661", "W -4.150 -0.998 40.862", "Si -8.625 -9.091 43.129", "Si -5.417 -7.935 40.876", "W -9.903 -11.408 43.164", "Si -7.347 -6.799 43.139", "Si -4.757 -2.211 38.445", "W -6.049 -4.500 38.667", "Si -6.694 -0.979 40.837", "Si -7.316 -11.401 38.607", "W -7.977 -3.325 40.918", "Si -4.773 -11.391 43.151", "Si -9.267 -10.237 40.774", "W -2.214 -2.163 43.160", "Si -3.489 -9.108 43.144", "Si -4.748 -6.816 38.545", "W -6.056 -9.106 38.712", "Si -6.703 -5.642 40.875", "Si -3.504 -4.474 38.673", "W -7.988 -7.915 40.931", "Si -8.622 -4.470 43.160", "Si -5.411 -3.324 40.862", "W -9.914 -6.782 43.182", "Si -7.336 -2.170 43.130", "Si -8.582 -4.522 38.675", "W -9.893 -6.725 38.683", "Si -2.864 -3.327 40.903", "Si -7.329 -2.211 38.663", "W -4.142 -5.631 40.921", "Si -4.777 -2.149 43.138", "Si -1.558 -0.991 40.881", "W -6.059 -4.474 43.176", "Si -7.349 -11.412 43.128", "Si -8.694 -9.033 38.379", "Ti -9.904 -11.375 38.517", "Si -2.854 -7.930 40.884", "Si -7.335 -6.899 38.602", "W -4.127 -10.250 40.925", "Si -4.774 -6.778 43.158", "Si -9.275 -5.642 40.883", "W -6.056 -9.101 43.172", "Si -3.498 -4.489 43.151", "Si -1.304 -3.172 36.659", "Si -5.710 -5.313 36.389", "Si -2.848 -7.933 45.415", "W -4.133 -10.252 45.431", "Si -4.770 -6.776 47.686", "Si -9.267 -5.644 45.420", "W -6.055 -9.098 47.688", "Si -6.692 -5.619 49.948", "Si -3.491 -4.488 47.685", "W -7.977 -7.943 49.948", "Si -8.617 -4.464 52.216", "Si -5.412 -3.338 49.948", "W -9.902 -6.788 52.216", "Si -7.337 -2.183 52.217", "Si -6.699 -10.241 45.410", "W -4.131 -1.014 45.426", "Si -8.619 -9.086 47.683", "Si -5.418 -7.955 45.417", "W -9.904 -11.407 47.686", "Si -2.842 -7.928 49.948", "Si -7.340 -6.800 47.684", "W -4.127 -10.253 49.948", "Si -4.767 -6.774 52.216", "Si -9.262 -5.647 49.948", "W -6.052 -9.098 52.216", "Si -3.488 -4.493 52.217", "Si -2.850 -3.309 45.416", "W -4.133 -5.631 45.436", "Si -4.770 -2.155 47.684", "Si -1.567 -1.020 45.418", "W -6.055 -4.476 47.687", "Si -6.692 -0.999 49.948", "Si -7.340 -11.418 47.683", "W -7.977 -3.323 49.948", "Si -4.767 -11.393 52.216", "Si -9.262 -10.267 49.948", "W -2.203 -2.168 52.216", "Si -3.488 -9.112 52.217", "Si -6.696 -0.999 45.407", "W -7.985 -3.318 45.428", "Si -4.769 -11.395 47.685", "Si -9.266 -10.263 45.409", "W -2.205 -2.167 47.688", "Si -6.692 -10.238 49.948", "Si -3.489 -9.109 47.686", "W -4.127 -1.014 49.948", "Si -8.617 -9.083 52.216", "Si -5.412 -7.957 49.948", "W -9.902 -11.408 52.216", "Si -7.337 -6.802 52.217", "Si -6.698 -5.621 45.413", "W -7.983 -7.942 45.431", "Si -8.619 -4.464 47.684", "Si -5.418 -3.330 45.412", "W -9.904 -6.787 47.689", "Si -2.842 -3.309 49.948", "Si -7.340 -2.177 47.684", "W -4.127 -5.633 49.948", "Si -4.767 -2.154 52.216", "Si -1.563 -1.028 49.948", "W -6.052 -4.478 52.216", "Si -7.337 -11.422 52.217"]}, "notes_on_the_results": {"warnings": ["At the interface r²SCAN puts Ti 0.48 eV lower as an interstitial, so the main values aren't those of its lowest site."]}, "run_times": ["r²SCAN relaxation in our DFT code, 15 runs (250 to 251 atoms): 408 to 1,064 s each on 16 vCPUs (AMD EPYC, Intel Xeon).", "search of the dopant's sites with the learned potential PET-MAD (250 atoms): 1,191 s on 16 vCPUs (AMD EPYC).", "r²SCAN single point in our DFT code, 13 runs (2 to 251 atoms): 3 to 878 s each on 16 vCPUs (AMD EPYC).", "r²SCAN single point in our DFT code, 11 runs (250 to 500 atoms): 261 to 672 s each on 32 vCPUs (AMD EPYC).", "run in our DFT code that needed a larger machine (251 atoms): 469 s on 16 vCPUs (AMD EPYC).", "r²SCAN relaxation in our DFT code, 4 runs (251 to 500 atoms): 515 to 1,262 s each on 32 vCPUs (AMD EPYC).", "run in our DFT code that needed a larger machine (251 atoms): 1,009 s on 60 vCPUs (Intel Xeon).", "r²SCAN single point in our DFT code (251 atoms): 749 s on 60 vCPUs (AMD EPYC).", "HSE06 single point in our DFT code, 9 runs (250 to 251 atoms): 134 to 531 s each on 32 vCPUs (AMD EPYC).", "HSE06 single point in our DFT code, 2 runs (2 to 250 atoms): 7 to 229 s each on 16 vCPUs (AMD EPYC).", "HSE06 single point in our DFT code (3 atoms): 34 s on 16 vCPUs (AMD EPYC).", "r²SCAN band edges of a bulk crystal in our DFT code, 2 runs (2 atoms): 5 s each on 16 vCPUs (AMD EPYC).", "HSE06 band edges of a bulk crystal in our DFT code (2 atoms): 7 s on 16 vCPUs (AMD EPYC)."]}